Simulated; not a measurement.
{"material": "amorphous B₅₁Si₄₉ oxynitride with 30% N", "nominal_atomic_percent": {"B": 20.26, "N": 18.08, "O": 42.19, "Si": 19.46}, "how_its_cells_were_made": "The learned potential PET-MAD-S 1.6 cooled 6 melts of about 99 atoms (starting temperature 3700 to 4400 K) at 100 to 120 K/ps, with its pressure corrected to DFT's, to 45% of their starting temperature, and then to 300 K in a few ps. VASP, in r²SCAN+rVV10 without spin, then relaxed each glass's atoms and volume at 0 K. Springs kept the hot anions from pairing. So fast a quench leaves more disorder than a real glass has, and the composition may really crystallise or unmix.", "caution": "Some of these results are doubtful; see the notes after them.", "cell": "Number 4 of 6. One cell's values scatter about the glass's.", "atoms_in_the_cell": {"B": 20, "N": 18, "O": 43, "Si": 20}, "structure": {"method": "A learned potential's quench, last relaxed in r²SCAN+rVV10 by our DFT code.", "cubic_cell_side_angstrom": 10.735, "positions_angstrom": {"B": [[4.71, 8.56, 6.8], [10.66, 3.79, 0.07], [7.58, 2.7, 5.07], [2.11, 9.21, 4.37], [0.31, 0.19, 4.07], [10.27, 1.73, 7.8], [4.6, 2.91, 8.4], [8.56, 6.92, 1.43], [9.8, 5.93, 10.06], [9.01, 4.62, 5.62], [6.82, 2.8, 9.55], [1.38, 7.12, 3.27], [10.5, 8.48, 4.35], [0.39, 4.45, 4.35], [2.83, 4.36, 8.33], [3.25, 7.57, 10.42], [0.98, 1.59, 5.98], [5.28, 4.03, 10.64], [4.39, 0.7, 2.24], [6.5, 9.88, 2.56]], "N": [[1.07, 1.36, 4.56], [4.82, 8.46, 5.34], [5.01, 6.39, 3.28], [5.39, 3.07, 9.63], [1.66, 5.08, 7.89], [5.39, 2.77, 7.17], [5.51, 4.94, 0.78], [3.64, 6.03, 5.9], [10.22, 6.91, 9.08], [3.04, 10.26, 4.6], [7.94, 3.74, 6.0], [6.93, 10.16, 1.05], [0.71, 9.57, 4.37], [9.36, 0.07, 0.05], [5.14, 10.48, 2.97], [3.11, 2.96, 8.49], [2.47, 7.8, 3.98], [0.51, 1.44, 8.87]], "O": [[7.58, 3.43, 8.66], [4.0, 5.15, 8.45], [10.0, 0.32, 3.22], [1.45, 6.28, 2.2], [7.5, 10.36, 3.5], [3.66, 2.24, 4.97], [4.25, 9.66, 7.46], [5.02, 7.52, 7.64], [3.3, 4.59, 2.13], [2.02, 1.22, 6.79], [1.19, 5.25, 5.13], [9.18, 5.88, 6.12], [5.52, 0.01, 9.47], [9.84, 2.73, 0.33], [7.27, 1.81, 10.46], [0.08, 7.36, 3.64], [0.91, 3.92, 3.22], [3.17, 1.26, 2.62], [3.73, 6.91, 0.78], [6.26, 2.63, 4.68], [10.57, 2.13, 6.54], [10.25, 9.51, 8.54], [4.86, 1.18, 1.02], [2.14, 7.12, 9.71], [8.89, 8.27, 1.43], [1.12, 4.03, 0.69], [7.77, 6.35, 2.39], [2.95, 0.35, 9.16], [8.49, 1.8, 4.68], [9.36, 8.47, 5.08], [6.41, 8.48, 2.71], [1.32, 7.3, 7.01], [8.12, 8.63, 9.75], [8.3, 7.96, 7.3], [9.02, 6.09, 0.44], [7.19, 7.01, 4.88], [10.27, 4.67, 9.84], [3.83, 8.76, 10.04], [9.84, 4.17, 4.64], [8.21, 1.76, 2.08], [9.08, 1.14, 8.19], [6.22, 5.36, 7.21], [5.39, 0.39, 5.64]], "Si": [[6.63, 7.06, 3.34], [5.12, 1.99, 5.63], [6.04, 0.51, 0.17], [1.71, 4.68, 2.04], [1.96, 5.9, 6.37], [4.01, 7.12, 4.54], [2.15, 1.52, 8.39], [10.05, 0.23, 9.22], [1.12, 6.63, 8.53], [8.48, 7.32, 5.81], [4.72, 10.04, 4.6], [8.79, 1.59, 0.62], [4.13, 9.98, 9.04], [8.32, 9.41, 0.43], [8.5, 0.84, 3.4], [4.4, 5.75, 1.75], [4.73, 5.99, 7.26], [9.21, 8.23, 8.61], [2.71, 1.15, 4.18], [6.79, 3.85, 7.24]]}}, "density": {"method": "The volume that VASP's r²SCAN+rVV10 gave after the learned potential's quench.", "known_error": "It was 4% from the measured density (root mean square) in 45 oxide glasses and dense films.", "g_per_cm3": 2.31}, "thermal_conductivity": {"method": "Calculated by the harmonic theory of Allen and Feldman, in r²SCAN+rVV10 without spin, by our plane-wave PAW DFT code. That relaxed the cell's atoms again at its volume, to 0.003 eV/Å, and found its force constants by perturbation theory, at 500 eV and Γ. They were interpolated to 4×4×4 wavevectors, with the long-ranged forces of the Born charges. A mode's diffusivity sums its couplings to the others by the heat flux, and we gave that sum's delta function a Gaussian's standard deviation of 1.9 meV, which is four spacings of the lower half of the modes. The modes have Bose–Einstein statistics, and the structure is frozen at every temperature. Anharmonicity, the long free paths of sound waves, any electrons' heat and a film's interfaces are left out.", "known_error": "It usually reads low, and it failed its check on films. For about 55 bulk oxide glasses at room temperature, it gave a median 0.8 of the measured value, and 0.65 to 1.1 for eight in ten. About a quarter of those were measured as diffusivities, which we multiplied by our own heat capacities. For 19 oxide and nitride films the median was 0.8 too, but that range was 0.5 to 1.6, and it predicted the changes between one laboratory's films no better than assuming none. In–Zn and In–Ga–Zn oxides read 0.45 to 0.75, and no oxide of Hf or Zr could be checked. Other temperatures are nearly unchecked, and the cold values can be much lower still, as Si₃N₄'s was at 100 K.", "at_300_k_w_per_m_k": 0.813, "along_x_y_and_z_at_300_k_w_per_m_k": [0.818, 0.78, 0.839], "by_temperature_w_per_m_k": {"100 K": 0.358, "150 K": 0.519, "200 K": 0.642, "250 K": 0.737, "300 K": 0.813, "400 K": 0.924, "500 K": 0.998, "600 K": 1.05}}, "dielectric_response": {"method": "Perturbation theory in r²SCAN+rVV10 by our DFT code, on a shifted 2×2×2 mesh, with the ions' part from the harmonic modes at Γ. One soft mode can dominate that part in a cell.", "known_error": "These weren't themselves checked against measurements. In 356 oxide cells both constants were a median 2% above those of a method in VASP, whose static constant erred by about 25% against measured oxides. That one was 1.6 to 1.8 times too high for five of nine films with much La or Zr, and only 0.4 to 0.6 of the four highest measured constants, those of Nb₂O₅, SrTa₂O₆, LaLuO₃ and a bismuth borate.", "electronic_dielectric_constant": 2.61, "static_dielectric_constant": 4.49, "mean_born_charges_e": {"B": 2.13, "N": -1.95, "O": -1.67, "Si": 3.22}}, "notes_on_the_results": {"caution": ["In this cell, as last relaxed in r²SCAN+rVV10 by our DFT code, boron has only two neighbours within 2 Å at 1 of 20 sites. The learned potential's fast quench often leaves such atoms, which a real glass needn't have. In r²SCAN+rVV10, cells with them typically have a harmonic mode at 1,800 to 2,100 cm⁻¹, which cells without them lack."]}, "run_times": ["r²SCAN+rVV10 relaxation, perturbation theory with a field and Allen–Feldman sums in our DFT code (101 atoms): 291 s on 16 vCPUs (AMD EPYC)."]}